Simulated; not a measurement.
{"material": "Mo(110) on MgWO₄(−111) (wolframite structure)", "family": "metal films on oxides and halides", "design": {"metal": "Mo(110)", "substrate": "MgWO4(-111)"}, "interface": "Mo(110) on MgWO₄(−111) (wolframite structure)", "metal_structure": "bcc", "model": "A clean film on a clean face, at 0 K. It is strained to a common cell with at least six of its atoms to a layer, and never to a smaller one or a multiple of that, even where the two lattices match, so it usually meets the face at many different sites. The work of adhesion is the work to part them, or twice the metal's surface energy if that is less. The contact angle follows from it by the Young–Dupré equation.", "method": "r²SCAN+rVV10 with PAW at 450 eV, in the DFT code. The learned potential PET-MAD searched for the face's reconstruction and the film's placing, and DFT relaxed the lowest that it found, with the ceramic's lower half held and the film's outer layers rigid. There is no dipole correction. Each material's crystal and surface energy, and an insulator's band edges, were calculated once beforehand, and aren't among this design's timed runs.", "check_against_measurements": {"summary": "The work of adhesion was compared with published wetting, mostly read at second hand (Harding 1970, Ogino 1973, Li 1992, Gladkikh 2015, and others). Nearly all is of liquid drops, whose works were divided by 0.78, the median ratio of the liquids' measured tensions to the calculated surface energies. On 46 pairs, changes were 0.73 J/m² off, against 0.84 for predicting none, but changes of substrate alone were no better than predicting none, and Fe, Co and Ni on silica came out about 1 J/m² too low. So the least change is supported only for a change of metal. A single contact angle, fitted to all pairs, does better, at 0.60. Pairs that reacted in the laboratory were left out, though some are allowed here, such as Ti on MgO. The angle was not scored, and the height and the barrier are unchecked. Three pairs that were found later, on Y₂O₃ and BaTiO₃, were missed by 0.4 to 0.6 J/m², and leave those figures nearly as they are. Only 16 of the listed crystals were compared, so the rest are unchecked, as are films of Sb, Bi and compounds.", "properties": {"work of adhesion": {"bar": "missed, with an error in a change of 0.73 J/m² where at most 0.45 was allowed, and 73% of signs right where 80% were needed", "least_change_taken_as_resolved": "0.8 J/m²"}}, "failed": {"a work of adhesion's change between two substrates": "an error in a change of 0.68 J/m², against a bar of 0.45 and 0.60 for predicting no change"}}, "warnings": ["A barrier below about 1 eV may be no barrier at all, since r²SCAN's Fermi level stops near its own conduction edge, which lies up to 0.8 eV below HSE06's.", "There is no Hubbard U, and no spin unless the metal is a magnet, so electrons that pass to the oxide's cations are poorly described."], "work_of_adhesion_J_per_m2": 1.76, "work_to_part_J_per_m2": 1.76, "work_to_part_before_sides_relax_J_per_m2": 4.0, "work_to_part_by_PET_MAD_J_per_m2": 1.18, "given_back_as_sides_relax_J_per_m2": {"film": 0.12, "ceramic": 2.12}, "contact_angle_degrees": 118, "metal_surface_energy_J_per_m2": 3.37, "ceramic_surface_energy_mean_of_both_faces_J_per_m2": 1.1, "first_layer_above_highest_ceramic_atom_angstrom": 1.68, "first_layer_to_nearest_ceramic_atom": {"Mo–O": {"least_angstrom": 1.99, "mean_angstrom": 2.44, "film_atoms": 13, "film_atoms_near_the_least": 9, "near_means_within_angstrom": 0.35}, "Mo–Mg": {"least_angstrom": 2.87, "mean_angstrom": 3.48, "film_atoms": 13, "film_atoms_near_the_least": 3, "near_means_within_angstrom": 0.35}, "Mo–W": {"least_angstrom": 2.56, "mean_angstrom": 3.28, "film_atoms": 13, "film_atoms_near_the_least": 4, "near_means_within_angstrom": 0.35}}, "in_the_top_angstrom_of_a_cell_of_the_bare_face": "5 O and 1 Mg", "area_angstrom2": 89.1, "film_principal_strains": [0.0324, -0.0496], "angle_as_laid_between_film_shortest_in_plane_bond_and_face_shortest_repeat_degrees": 21.6, "k_mesh": [4, 2, 1], "electron_barrier_with_HSE06_edges_eV": 0.99, "ceramic_HSE06_gap_on_its_mesh_eV": 4.88, "barrier_range_over_the_middle_atoms_eV": 1.09, "barrier_definition": "The bulk's HSE06 conduction edge, lined up on the electrostatic potential at the slab's middle atoms, less the slab's r²SCAN+rVV10 Fermi level. The range is the span of those atoms' line-ups. That span is between single sites of a thin, relaxed slab, and isn't the mean's error. In 173 test designs the innermost atoms alone moved the mean by at most about 0.25 eV.", "bulk_HSE06_and_r2SCAN_edges_seconds_on_16_CPUs": 31, "crystals": ["MgWO₄ is indexed in P2/c, with a = 4.668 Å, b = 5.663 Å, c = 4.911 Å, β = 90.5°, as DFT relaxed it. It started from the Crystallography Open Database's entry 9013903, which PET-MAD relaxed first."], "structure_relaxed_by_PET_MAD": {"cell_angstrom": [[6.748, 0.0, 0.0], [-0.344, 13.208, 0.0], [0.0, 0.0, 27.478]], "elements": ["O", "O", "O", "O", "O", "O", "Mg", "Mg", "W", "W", "O", "O", "O", "O", "W", "W", "Mg", "Mg", "O", "O", "O", "O", "O", "O", "O", "O", "O", "O", "O", "O", "Mg", "Mg", "W", "W", "O", "O", "O", "O", "W", "W", "Mg", "Mg", "O", "O", "O", "O", "O", "O", "O", "O", "O", "O", "O", "O", "Mg", "Mg", "W", "W", "O", "O", "O", "O", "W", "W", "Mg", "Mg", "O", "O", "O", "O", "O", "O", "Mo", "Mo", "Mo", "Mo", "Mo", "Mo", "Mo", "Mo", "Mo", "Mo", "Mo", "Mo", "Mo", "Mo", "Mo", "Mo", "Mo", "Mo", "Mo", "Mo", "Mo", "Mo", "Mo", "Mo", "Mo", "Mo", "Mo", "Mo", "Mo", "Mo", "Mo", "Mo", "Mo", "Mo", "Mo", "Mo", "Mo", "Mo", "Mo", "Mo", "Mo", "Mo", "Mo", "Mo", "Mo", "Mo", "Mo", "Mo", "Mo", "Mo", "Mo", "Mo"], "positions_angstrom": [[2.415, 5.964, 5.558], [5.617, 12.568, 5.558], [4.972, 5.843, 5.5], [1.426, 12.447, 5.5], [4.18, 1.388, 5.835], [0.634, 7.992, 5.835], [2.248, 1.281, 6.33], [5.45, 7.885, 6.33], [3.934, 4.795, 6.505], [0.388, 11.399, 6.505], [0.258, 1.796, 6.384], [3.46, 8.4, 6.384], [2.578, 3.505, 6.311], [5.78, 10.109, 6.311], [5.547, 0.702, 6.677], [2.001, 7.306, 6.677], [0.606, 3.83, 6.902], [3.808, 10.434, 6.902], [5.28, 3.82, 7.237], [1.734, 10.424, 7.237], [0.734, 5.784, 7.54], [3.936, 12.388, 7.54], [3.489, 5.909, 7.842], [-0.057, 12.513, 7.842], [2.526, 1.098, 8.379], [5.728, 7.702, 8.379], [5.215, 1.204, 8.526], [1.669, 7.808, 8.526], [0.784, 3.157, 8.833], [3.986, 9.761, 8.833], [5.518, 3.1, 9.286], [1.972, 9.704, 9.286], [0.371, 6.345, 9.321], [3.573, 12.949, 9.321], [3.503, 3.527, 9.45], [-0.043, 10.131, 9.45], [5.759, 5.211, 9.581], [2.213, 11.815, 9.581], [2.159, 2.393, 9.707], [5.364, 8.994, 9.694], [3.723, 5.547, 9.856], [0.203, 12.171, 9.87], [1.672, 5.611, 10.339], [4.916, 12.215, 10.261], [0.81, 0.88, 10.54], [3.976, 7.431, 10.487], [3.473, 1.075, 10.624], [-0.12, 7.634, 10.657], [5.764, 2.798, 11.356], [2.135, 9.262, 11.192], [1.709, 2.982, 11.478], [4.849, 9.559, 11.418], [3.871, 4.936, 11.928], [0.302, 11.599, 11.93], [1.822, 4.93, 12.342], [5.007, 11.448, 12.18], [0.212, 1.608, 12.129], [3.318, 8.165, 12.038], [-0.182, 5.502, 12.94], [3.049, 11.99, 12.454], [5.746, 0.374, 12.723], [2.113, 7.006, 12.889], [5.115, 4.226, 13.046], [1.598, 10.945, 13.039], [3.621, 0.767, 12.532], [-0.024, 7.562, 12.652], [1.619, 1.08, 13.386], [4.744, 7.674, 13.211], [4.111, 2.425, 13.566], [0.394, 9.378, 13.446], [-0.008, 3.014, 13.601], [3.065, 9.615, 13.378], [2.216, 6.666, 15.185], [4.798, 7.631, 15.22], [3.253, 9.732, 15.34], [7.408, 8.727, 15.371], [5.8, 10.717, 15.32], [4.182, 12.684, 15.384], [2.528, 14.857, 15.142], [1.568, 11.743, 15.456], [6.766, 13.684, 15.141], [5.065, 15.747, 15.263], [3.428, 17.866, 15.296], [7.646, 16.783, 15.311], [6.356, 5.656, 15.155], [1.706, 5.117, 17.462], [4.306, 6.132, 17.464], [2.728, 8.148, 17.489], [6.876, 7.125, 17.482], [5.293, 9.177, 17.498], [3.701, 11.245, 17.54], [2.063, 13.304, 17.54], [7.873, 10.175, 17.554], [6.258, 12.239, 17.519], [4.632, 14.262, 17.458], [3.005, 16.294, 17.497], [7.187, 15.258, 17.444], [5.554, 17.296, 17.458], [2.23, 6.641, 19.755], [4.799, 7.657, 19.755], [3.189, 9.689, 19.755], [7.368, 8.673, 19.755], [5.757, 10.705, 19.755], [4.147, 12.737, 19.755], [2.537, 14.769, 19.755], [1.578, 11.721, 19.755], [6.716, 13.753, 19.755], [5.106, 15.785, 19.755], [3.496, 17.817, 19.755], [7.675, 16.801, 19.755], [6.409, 5.625, 19.755], [1.75, 5.117, 21.978], [4.319, 6.133, 21.978], [2.709, 8.165, 21.978], [6.888, 7.149, 21.978], [5.278, 9.181, 21.978], [3.668, 11.213, 21.978], [2.058, 13.245, 21.978], [7.847, 10.197, 21.978], [6.237, 12.229, 21.978], [4.627, 14.261, 21.978], [3.017, 16.293, 21.978], [7.196, 15.277, 21.978], [5.586, 17.309, 21.978]]}, "structure_relaxed_by_DFT": {"cell_angstrom": [[6.748, 0.0, 0.0], [-0.344, 13.208, 0.0], [0.0, 0.0, 27.478]], "elements": ["O", "O", "O", "O", "O", "O", "Mg", "Mg", "W", "W", "O", "O", "O", "O", "W", "W", "Mg", "Mg", "O", "O", "O", "O", "O", "O", "O", "O", "O", "O", "O", "O", "Mg", "Mg", "W", "W", "O", "O", "O", "O", "W", "W", "Mg", "Mg", "O", "O", "O", "O", "O", "O", "O", "O", "O", "O", "O", "O", "Mg", "Mg", "W", "W", "O", "O", "O", "O", "W", "W", "Mg", "Mg", "O", "O", "O", "O", "O", "O", "Mo", "Mo", "Mo", "Mo", "Mo", "Mo", "Mo", "Mo", "Mo", "Mo", "Mo", "Mo", "Mo", "Mo", "Mo", "Mo", "Mo", "Mo", "Mo", "Mo", "Mo", "Mo", "Mo", "Mo", "Mo", "Mo", "Mo", "Mo", "Mo", "Mo", "Mo", "Mo", "Mo", "Mo", "Mo", "Mo", "Mo", "Mo", "Mo", "Mo", "Mo", "Mo", "Mo", "Mo", "Mo", "Mo", "Mo", "Mo", "Mo", "Mo", "Mo", "Mo"], "positions_angstrom": [[2.415, 5.964, 5.558], [5.617, 12.568, 5.558], [4.972, 5.843, 5.5], [1.426, 12.447, 5.5], [4.18, 1.388, 5.835], [0.634, 7.992, 5.835], [2.248, 1.281, 6.33], [5.45, 7.885, 6.33], [3.934, 4.795, 6.505], [0.388, 11.399, 6.505], [0.258, 1.796, 6.384], [3.46, 8.4, 6.384], [2.578, 3.505, 6.311], [5.78, 10.109, 6.311], [5.547, 0.702, 6.677], [2.001, 7.306, 6.677], [0.606, 3.83, 6.902], [3.808, 10.434, 6.902], [5.28, 3.82, 7.237], [1.734, 10.424, 7.237], [0.734, 5.784, 7.54], [3.936, 12.388, 7.54], [3.489, 5.909, 7.842], [-0.057, 12.513, 7.842], [2.526, 1.098, 8.379], [5.728, 7.702, 8.379], [5.215, 1.204, 8.526], [1.669, 7.808, 8.526], [0.784, 3.157, 8.833], [3.986, 9.761, 8.833], [5.518, 3.1, 9.286], [1.972, 9.704, 9.286], [0.371, 6.345, 9.321], [3.573, 12.949, 9.321], [3.503, 3.527, 9.45], [-0.043, 10.131, 9.45], [5.759, 5.211, 9.581], [2.213, 11.815, 9.581], [2.153, 2.394, 9.723], [5.358, 8.996, 9.705], [3.736, 5.548, 9.885], [0.214, 12.17, 9.921], [1.678, 5.615, 10.323], [4.926, 12.199, 10.216], [0.833, 0.88, 10.558], [4.032, 7.423, 10.521], [3.498, 1.08, 10.61], [-0.085, 7.64, 10.636], [5.789, 2.832, 11.315], [2.2, 9.222, 11.16], [1.729, 2.985, 11.478], [4.888, 9.568, 11.422], [3.864, 4.934, 11.906], [0.256, 11.563, 11.966], [1.846, 4.916, 12.313], [4.963, 11.483, 12.148], [0.161, 1.623, 12.13], [3.358, 8.172, 12.077], [-0.165, 5.488, 12.994], [2.995, 11.98, 12.385], [5.67, 0.374, 12.561], [2.152, 6.979, 12.883], [5.061, 4.256, 13.092], [1.589, 10.903, 13.046], [3.554, 0.754, 12.525], [0.013, 7.492, 12.602], [1.564, 1.112, 13.411], [4.826, 7.695, 13.22], [4.144, 2.41, 13.527], [0.588, 9.221, 13.322], [-0.039, 3.036, 13.61], [3.164, 9.655, 13.352], [2.21, 6.77, 15.196], [4.836, 7.745, 15.249], [3.28, 9.817, 15.332], [7.384, 8.864, 15.295], [5.77, 10.852, 15.421], [4.165, 12.826, 15.409], [2.514, 14.918, 15.137], [1.58, 11.846, 15.424], [6.769, 13.813, 15.245], [5.046, 15.79, 15.278], [3.428, 17.925, 15.323], [7.632, 16.876, 15.322], [6.388, 5.736, 15.192], [1.718, 5.223, 17.501], [4.326, 6.235, 17.498], [2.724, 8.253, 17.493], [6.895, 7.244, 17.502], [5.3, 9.273, 17.535], [3.679, 11.327, 17.569], [2.053, 13.388, 17.567], [7.881, 10.279, 17.558], [6.246, 12.322, 17.554], [4.615, 14.354, 17.499], [3.006, 16.394, 17.525], [7.185, 15.372, 17.482], [5.56, 17.402, 17.495], [2.233, 6.74, 19.766], [4.802, 7.756, 19.766], [3.192, 9.788, 19.766], [7.371, 8.772, 19.766], [5.76, 10.804, 19.766], [4.15, 12.836, 19.766], [2.54, 14.868, 19.766], [1.582, 11.82, 19.766], [6.719, 13.852, 19.766], [5.109, 15.884, 19.766], [3.499, 17.916, 19.766], [7.678, 16.9, 19.766], [6.412, 5.724, 19.766], [1.753, 5.216, 21.989], [4.322, 6.232, 21.989], [2.712, 8.264, 21.989], [6.891, 7.248, 21.989], [5.281, 9.28, 21.989], [3.671, 11.312, 21.989], [2.061, 13.344, 21.989], [7.85, 10.296, 21.989], [6.24, 12.328, 21.989], [4.63, 14.36, 21.989], [3.02, 16.392, 21.989], [7.199, 15.376, 21.989], [5.589, 17.408, 21.989]]}, "run_times": ["search of a film's placings with PET-MAD (124 atoms): 125 s on 16 vCPUs (AMD EPYC).", "r²SCAN+rVV10 relaxation of a slab, 5 runs (52 to 124 atoms): 25 to 802 s each on 16 vCPUs (AMD EPYC, Intel Xeon).", "r²SCAN+rVV10 levels of a slab (124 atoms): 105 s on 16 vCPUs (AMD EPYC)."]}